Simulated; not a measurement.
{"formula": "HfSiS", "space_group": "P4/nmm", "property": "Seebeck coefficient against doping and temperature", "of": {"carriers": "holes"}, "method": {"name": "Boltzmann equation at a constant relaxation time, on HSE06's bands with spin–orbit coupling, as our own script fitted them to its levels and r²SCAN's", "program": "The DFT code and BoltzTraP2 26.3.1", "known_error": "In our tests on five undoped semimetals at 300 K, it had the wrong sign in two, and missed the measured coefficients by 8 to 79 μV/K, while it gave another, Fe₂VAl, a false gap of about 1 eV. In later tests with the DFT code on ScAs and WSi₂, whose bands overlap by over 1 eV, it had the right signs, and missed their small coefficients by up to 7 μV/K. Our only test on a doped crystal whose bands overlap by over 0.1 eV in r²SCAN was Cu₃SbSe₄, which is really a semiconductor, and there it missed measured coefficients by up to 370 μV/K."}, "notes": ["BoltzTraP2 interpolated the bands from 676 k-points that symmetry leaves distinct, and misses further points near the edges by about 17 meV.", "Each mass is that of one parabolic band with as many holes and the same conductivity or Seebeck coefficient. Those are of the holes alone, and count the undoped crystal's own among them.", "The values without an axis are for grains of all orientations side by side.", "While one sign of carrier conducts, the coefficient depends on how the relaxation time changes with energy, and not on its length. The second set of values has scattering in proportion to the density of states, which in doped crystals missed measurements by more, nearly always falling short, and sometimes had the wrong sign. Among undoped semimetals it had the measured sign in CoSi, NbP, NbAs, TaAs and ScAs, but on r²SCAN's bands not in Fe₂VAl.", "Doping only moves the Fermi level in the static crystal's bands, which is crude at 10²¹ per cm³. Phonon drag and polarons are left out, and whether the crystal can be so doped or so heated isn't calculated."], "caution": "Some of these results are doubtful; see the notes after them.", "structure": {"origin_choice": 2, "cell": {"a": 3.528, "c": 8.019}, "sites": [["Hf", "2c", 0.25, 0.25, 0.2679], ["Si", "2a", 0.75, 0.25, 0], ["S", "2c", 0.25, 0.25, 0.6211]], "relaxed_in": "r²SCAN", "starting_structure": "a measured one from the Crystallography Open Database"}, "values": {"seebeck_coefficient_microvolt_per_K": null}, "ground_state": {"method": "r²SCAN", "program": "dft", "energy_above_hull_meV_per_atom": 0, "magnetic_order": "none"}, "notes_on_the_results": {"notes": ["The interpolation misses further points near the edges by about 17 meV, which is more than our check allows. So the figures are only a guide, and aren't counted as this crystal's values.", "The bands are r²SCAN's, corrected by a fit to HSE06's own levels at 52 k-points. Near the edges the fit misses a point that is left out of it by about 6 meV, on average.", "The bands have an overlap of 0.42 eV, against an overlap of 0.39 eV in r²SCAN with spin–orbit coupling. A narrow gap or an overlap can change much with the method, and these results with it.", "Within 0.3 eV of their top, the valence bands have maxima at a point near k = (0.39, 0, 0.5) (4 valleys) and at a point near k = (0.31, 0.09, 0) (8 valleys, 0.29 eV lower). Here k is in the reciprocal axes of the conventional cell. Valleys with a barrier of under 15 meV between them count as one.", "If the real crystal has a gap, even HSE06 may leave it too narrow or closed, since the structure was relaxed without one, which can move the bonds that set it.", "The undoped crystal's own electrons and holes change the coefficient by 10 μV/K or more up to 10²⁰ per cm³ at 300 K, up to 10²¹ at 600 K and up to 10²¹ at 900 K, and the second set's often at heavier doping and lower temperature too. Those values hang on the overlap, and on giving electrons and holes the same relaxation time.", "The undoped values hang on the overlap, and the coefficient above all on the assumption that electrons and holes have the same relaxation time.", "The highest power factor is sought among the dopings of 10¹⁷ to 10²¹ per cm³ that give the coefficient the carriers' own sign, and leave the Fermi level within 0.5 eV of the overlap. At 900 K it is still rising at one of those limits. At 300, 600 and 900 K its coefficient is under 100 μV/K in size, so the carriers' own conduction of heat would leave a poor thermoelectric."]}, "run_times": {"this_property": ["r²SCAN+SOC single point with band energies, 9 runs (6 atoms, 576 k-points): from 8 s (bands at 34 k-points) to 25 s (bands at 142 k-points) on 16 vCPUs (AMD EPYC), summing to 2.2 min.", "Gaussian-process model of a hybrid's correction to the bands, 3 runs: 2 s each on 4 vCPUs (AMD EPYC), summing to 6 s.", "HSE06+SOC single point with band energies, 2 runs (6 atoms, 64 k-points, light settings): 56 s (bands at 21 k-points) and 67 s (bands at 16 k-points) on 16 vCPUs (AMD EPYC).", "BoltzTraP2, band interpolation and Boltzmann transport (6 atoms, 5 bands, 676 irreducible k-points): 23 s on 4 vCPUs (AMD EPYC).", "BoltzTraP2, band interpolation and search for valleys (6 atoms, 5 bands, 676 irreducible k-points): 21 s on 4 vCPUs (AMD EPYC).", "Together these used 72 vCPU-minutes."]}}